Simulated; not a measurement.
{"formula": "YAgSi", "space_group": "P-62m", "property": "surface energy and work function", "of": {"face": "(1 0 -1 0)", "terminations": ["YAgSi, with Ag at 1.52 Å beneath it as cut", "Ag, with Si at 0.51 Å beneath it as cut"]}, "method": {"name": "r²SCAN on a slab", "program": "dft", "known_error": "In our r²SCAN tests, work functions were 0.2 eV too low on average and up to 0.7 (37 faces of 16 crystals), and five elements' mean surface energies within 21% of measurement; compounds' are untested."}, "notes": ["The surface stress is rough: in our test on one face of a metal, it went from 0.8 to 1.9 N/m with the mesh and the thickness.", "The cut breaks 13.6 Y–Ag (3.31 Å), 10.2 Ag–Si (2.69 to 2.74 Å), 10.2 Y–Si (2.94 to 2.98 Å), 6.8 Ag–Ag (3.05 Å) and 6.8 Y–Y (3.66 Å) bonds per nm², for the two new faces together.", "The slab's two sides differ, so its energy and stress are their means, and any pair of numbers is in the order of the terminations.", "The slab is bare and stoichiometric. A learned potential (PET-OMat) chose its cut and starting positions, from which r²SCAN relaxed it, with its middle held. A reconstruction may have been missed, and no other thickness was tried."], "values": {"mean_surface_energy_J_per_m2": 1.5, "work_function_eV": [3.42, 4.04], "mean_tensile_surface_stress_averaged_over_directions_N_per_m": 0.7, "outer_atoms_move_out_from_slab_middle_A": [{"Y": -0.06, "Ag": -0.2, "Si": -0.01}, {"Ag": -0.18}]}, "structure": {"cell": {"a": 7.041, "c": 4.191}, "sites": [["Y", "3f", 0.4173, 0, 0], ["Ag", "3g", 0.7503, 0, 0.5], ["Si", "1a", 0, 0, 0], ["Si", "2d", "1/3", "2/3", 0.5]], "relaxed_in": "r²SCAN", "starting_structure": "a calculated one from the Materials Project", "slab": {"atoms": 27, "thickness_A": 18.3, "surface_cell": {"a": 4.19, "b": 7.04, "gamma": 90.0}}}, "ground_state": {"method": "r²SCAN", "program": "dft", "energy_above_hull_meV_per_atom": 0, "magnetic_order": "none"}, "notes_on_the_results": {"notes": ["Another cut of this face gives 1.52 J/m², as the mean of its two sides.", "Another cut of this face gives 1.49 J/m²."]}, "run_times": {"this_property": ["The learned potential PET-OMat, first guess at the structure, which DFT may not use (9 atoms): 9 s on 4 vCPUs (AMD EPYC).", "The learned potential PET-OMat, screening and relaxations of candidate slabs, 3 runs (at most 112 atoms): from 22 s (1 face) to 3.6 min (11 faces) on 16 vCPUs (AMD EPYC), summing to 4.7 min.", "r²SCAN relaxation in a fixed cell, 5 runs (cell with vacuum): from 33 s (27 atoms, 36 k-points, 5 steps) to 3.0 min (54 atoms, 30 k-points, 5 steps) on 16 vCPUs (AMD EPYC), summing to 8.3 min.", "r²SCAN single point, 6 runs: from 25 s (27 atoms, 64 k-points, cell with vacuum) to 3.5 min (54 atoms, 56 k-points, cell with vacuum) on 16 vCPUs (AMD EPYC), summing to 9.3 min.", "r²SCAN single point, 3 runs (9 atoms): from 23 s (1,024 k-points) to 1.9 min (1,225 k-points) on 4 vCPUs (AMD EPYC), summing to 3.5 min.", "Together these used 6.2 vCPU-hours.", "These runs were for 5 cuts of its faces together."]}}